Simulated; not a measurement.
{"formula": "Ti4Ni3Ru", "space_group": "P4/mmm", "property": "altermagnetism and spin splitting", "method": {"name": "r²SCAN", "program": "dft", "known_error": "Its classing of a given order agreed with a second analysis for all 137 antiferromagnets in our tests, so it is as sure as the calculated order and structure."}, "notes": ["The remaining notes are on the crystal's structure and ground state.", "r²SCAN can give a metal moments that are too large, or that the real one lacks, and can choose the wrong order."], "values": {"is_altermagnet": false, "largest_spin_moment_within_a_sphere_μB": 0.63}, "structure": {"cell": {"a": 4.307, "c": 5.902}, "sites": [["Ti", "4i", 0, 0.5, 0.2463], ["Ni", "1a", 0, 0, 0], ["Ni", "1b", 0, 0, 0.5], ["Ni", "1c", 0.5, 0.5, 0], ["Ru", "1d", 0.5, 0.5, 0.5]], "relaxed_in": "r²SCAN", "starting_structure": "a calculated one from the Alexandria database"}, "ground_state": {"method": "r²SCAN", "program": "dft", "energy_above_hull_meV_per_atom": 68, "magnetic_order": "antiferromagnetic"}, "notes_on_the_results": {"notes": ["In the calculated order, spins are opposed in all of the Ni1–Ni3 pairs at 3.05 Å and in none of the Ni1–Ni1 pairs at 4.31 Å. An element's sites are numbered as they come in the structure. The real crystal's pattern can be another.", "It isn't an altermagnet, since a translation takes one spin's atoms to the other's, which makes the two spins' bands the same at every k-point. None of the orders that were searched is one."]}}